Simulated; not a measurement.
{"material": "amorphous SiO₂/largely crystalline HfO₂ with an oxide layer of 75% Mo and 25% Gd", "family": "dipole layers between amorphous silica and largely crystalline hafnia", "design": {"dopant": "Mo", "codopant": "Gd", "share": 25}, "added_cations_1e14_per_cm2": {"Gd": 1.81, "Mo": 5.44}, "method": "Learned potentials made this structure. NEP89 quenched the two films, and PET-MAD relaxed them, and then, with every mass set to 25 u, melted the middle of the stack at 5000 K, held it at 3200 K for 4.5 ps, cooled it to 1400 K in 9 ps and then to 100 K, and relaxed it. r²SCAN in VASP at 420 eV (PAW, Γ point, dipole correction) then relaxed it for up to 12 steps, towards 0.12 eV/Å. Atoms tagged 0 stayed where the potentials put them, and those tagged 2 moved as one body. A threshold shift is the vacuum step of a blank, which is the same stack with a layer of HfO₂, less this stack's. The learned potential is poor for open 4f shells, so it melted Y in place of Gd, and only the DFT relaxation tells the two apart. There Gd is trivalent, with its 4f electrons held in the core, so their levels are left out of the gap. Our DFT code has no PAW file of Eu, Gd or Yb with 4f in the core, so VASP calculated these cells. The undoped ones are our DFT code's.", "check_against_measurements": "This method missed its check: for six elements, differences between mean shifts were 0.32 V off, where 0.25 was allowed and predicting no change gives 0.44. That supports a large change's direction, and not its size. The other quantities are unchecked. Measured with Gd alone, in other stacks: about −0.35 V from a cap of unknown dose, though +0.11 V without the gate's silicon overlayer (Caraveo-Frescas et al., Applied Physics Letters, 2012). No measured shift was compared for Mo.", "limits": "There is no silicon channel, gate metal or fixed charge, and the layer was put at the interface by hand. The potentials have no explicit long-range electrostatics. PET-MAD's energies favour large dipoles more than r²SCAN's do, so it probably exaggerates differences between layers. The slab's free faces can set its gap. The melt's height is fixed by an assumed volume for each oxide, which the added thickness mostly repeats.", "note": "This is one small glass. Its step scatters from glass to glass by 0.6 to 1.2 V, depending on the layer, so only the mean of many is a prediction. A state's shares are of its weight inside VASP's PAW spheres, and another division would give other shares.", "zero_of_the_shifts": "The blank only adds HfO₂ to HfO₂, which should shift nothing, yet its vacuum step lies 0.26 ± 0.05 V from that of the stack with no layer, for an unknown cause. So the zero of these shifts is unsure by about that much, and those from the blank were mostly more negative than the measured ones.", "threshold_shift_of_all_cells_V": {"mean": -0.372, "standard_error": 0.076, "cells": 127, "mean_from_the_stack_with_no_layer": -0.111}, "r2SCAN": {"vacuum_step_hafnia_less_silica_eV": -0.633, "slab_gap_eV": 2.629, "highest_filled_state_shares": {"O": 0.94, "Si": 0.0, "Hf": 0.06, "Gd": 0.0, "Mo": 0.0}, "lowest_empty_state_shares": {"O": 0.26, "Si": 0.0, "Hf": 0.02, "Gd": 0.02, "Mo": 0.7}, "threshold_shift_V": -0.784, "largest_force_left_eV_per_angstrom": 0.308, "dopants": {"Gd": {"effective_coordination_number": 5.43, "oxygen_bond_angstrom": 2.259, "share_of_its_oxygens_on_Si": 0.15, "share_of_its_oxygens_on_Hf": 0.38}, "Mo": {"effective_coordination_number": 3.97, "oxygen_bond_angstrom": 1.786, "share_of_its_oxygens_on_Si": 0.17, "share_of_its_oxygens_on_Hf": 0.38}}, "Si_O_Si_bridges": 45, "oxygens_on_one_Si": 6, "O_O_bonds": 0}, "structure_from_the_learned_potentials": {"cell_angstrom": [10.5, 10.5, 31.0], "elements": "O O O O O O Si O O O O O Si Si O O Si O O Si O O Si Si O O O Si O Si Si O O O O O Si O O O Si O O Si Si Si O Si Si Si Si Si O O Si Si O O O O O Si O O Si O O O O O O O Hf O Hf Hf O Hf Hf Hf O Hf O O O O O O O Hf Hf O Hf Hf O O O O Hf O O O Hf O O O O Hf O O O O O Hf O O O Hf Hf Hf O Hf O O O Hf Hf O O O O O O O O O O Hf Hf O O O Hf O O O O O O O Gd O O O O Mo O Mo O O Mo O O O O O Mo Gd O Mo O O Mo", "tags": "11011101000011110100001111110101011001101010001011111001111110011000000121112121222212212121211121221121211211122111211112222122112212222121112211111111111111111111111111111", "positions_angstrom": [[9.195, 2.826, 11.673], [3.07, 0.201, 13.717], [5.738, 10.232, 6.579], [3.215, 1.129, 16.224], [1.331, 3.565, 11.53], [4.054, 0.702, 11.246], [6.43, 6.566, 7.808], [10.161, 7.161, 12.212], [1.25, 0.537, 7.692], [0.655, 1.933, 5.572], [3.642, 8.702, 7.018], [6.142, 5.999, 9.329], [5.252, 3.514, 12.791], [4.642, 6.09, 10.026], [10.06, 1.335, 9.378], [5.649, 10.229, 13.289], [0.728, 7.141, 8.208], [2.355, 2.026, 9.585], [9.621, 7.134, 5.662], [8.644, 1.46, 8.547], [10.139, 5.967, 7.966], [3.02, 0.403, 5.899], [2.601, 4.59, 11.456], [6.873, 10.04, 12.253], [6.514, 7.281, 13.35], [8.207, 9.23, 12.768], [0.956, 7.246, 9.832], [0.213, 2.563, 12.294], [0.461, 9.756, 5.467], [2.674, 10.411, 15.271], [0.999, 1.764, 8.729], [3.51, 4.913, 10.077], [2.16, 6.698, 7.556], [2.065, 6.057, 11.921], [6.496, 3.422, 11.714], [4.944, 6.432, 7.093], [1.363, 0.512, 6.076], [7.322, 0.938, 11.627], [6.131, 8.993, 11.22], [7.773, 0.113, 8.321], [3.207, 0.645, 9.839], [8.379, 9.39, 6.15], [5.762, 4.473, 14.031], [7.14, 9.61, 7.207], [4.124, 10.233, 6.957], [3.674, 7.267, 7.728], [4.902, 2.082, 13.379], [10.28, 2.947, 6.557], [1.12, 7.279, 11.467], [6.423, 7.472, 11.685], [0.879, 10.023, 11.276], [7.712, 2.442, 11.147], [0.104, 2.917, 13.842], [0.056, 8.493, 7.613], [9.87, 8.713, 6.16], [4.366, 0.65, 12.879], [9.906, 9.378, 10.868], [1.608, 8.744, 12.03], [3.813, 4.098, 12.394], [6.707, 9.626, 16.487], [0.236, 2.462, 16.836], [9.252, 5.818, 6.61], [8.962, 2.128, 7.095], [5.165, 6.478, 11.504], [9.068, 8.26, 11.737], [9.746, 4.379, 5.966], [3.961, 7.389, 9.323], [6.796, 8.162, 7.871], [7.65, 5.815, 7.015], [4.055, 0.388, 8.45], [0.745, 3.134, 7.872], [1.942, 10.135, 10.037], [5.226, 6.586, 24.003], [0.326, 4.486, 20.528], [6.791, 3.175, 18.049], [8.77, 5.546, 20.265], [5.225, 2.702, 25.476], [6.852, 8.281, 21.41], [3.476, 3.998, 25.106], [1.57, 0.272, 20.317], [1.726, 2.703, 25.479], [6.977, 9.25, 25.104], [10.476, 0.22, 23.718], [6.976, 2.749, 23.522], [5.213, 9.321, 21.353], [5.228, 7.955, 25.474], [5.226, 10.395, 25.528], [5.462, 2.088, 16.99], [3.474, 2.748, 23.522], [1.786, 5.788, 20.138], [3.476, 9.249, 25.104], [8.575, 9.372, 21.504], [6.974, 3.999, 25.106], [10.32, 2.825, 21.459], [1.592, 0.291, 18.103], [7.038, 4.414, 19.678], [3.476, 0.221, 23.714], [3.101, 1.467, 19.699], [8.724, 6.585, 24.004], [10.479, 7.999, 23.518], [1.699, 6.863, 21.82], [8.651, 1.489, 21.798], [10.476, 9.246, 25.105], [5.086, 2.573, 19.352], [3.477, 5.471, 23.717], [3.114, 9.005, 15.839], [5.358, 1.559, 21.886], [1.726, 6.585, 24.002], [10.43, 1.599, 19.897], [8.602, 4.015, 21.592], [5.332, 7.715, 17.891], [8.726, 7.954, 25.475], [8.726, 10.396, 25.533], [6.928, 2.806, 21.267], [0.002, 6.063, 16.02], [2.809, 9.272, 19.764], [10.477, 2.746, 23.524], [8.787, 0.294, 19.98], [10.415, 8.275, 21.427], [3.796, 2.658, 21.215], [9.288, 0.196, 17.649], [5.227, 1.336, 24.004], [3.477, 7.998, 23.519], [1.726, 5.144, 25.529], [5.226, 5.145, 25.531], [5.249, 5.562, 20.232], [1.726, 1.335, 24.006], [8.727, 2.704, 25.479], [5.368, 4.103, 21.596], [9.418, 5.296, 18.297], [8.722, 5.144, 25.532], [6.974, 5.471, 23.716], [1.631, 9.461, 21.894], [6.98, 7.999, 23.518], [1.726, 7.953, 25.473], [6.978, 0.223, 23.716], [1.727, 10.394, 25.532], [3.502, 8.34, 21.41], [10.475, 3.999, 25.108], [2.068, 5.921, 18.01], [8.845, 6.821, 21.873], [3.211, 4.428, 20.364], [8.728, 1.336, 24.007], [10.474, 5.471, 23.718], [0.837, 8.156, 17.577], [3.399, 4.964, 15.66], [2.792, 3.128, 17.691], [1.75, 1.837, 21.818], [5.001, 4.931, 18.047], [8.58, 7.751, 17.388], [9.744, 3.963, 15.513], [7.621, 1.904, 19.416], [7.232, 9.465, 19.275], [7.013, 6.834, 19.974], [8.481, 5.372, 14.178], [10.155, 6.847, 17.543], [7.901, 3.536, 16.51], [6.855, 5.875, 14.452], [0.97, 0.04, 15.398], [4.518, 10.296, 18.127], [0.319, 0.729, 16.985], [7.733, 2.422, 9.519], [6.668, 6.444, 16.035], [3.628, 6.907, 19.88], [7.927, 7.252, 11.103], [5.224, 6.809, 21.884], [3.341, 4.741, 17.331], [3.127, 8.356, 17.869], [0.668, 0.977, 11.989], [4.07, 1.439, 17.946], [10.455, 6.954, 19.774], [10.432, 9.598, 19.894], [6.87, 8.536, 17.742]]}, "structure_after_r2SCAN": {"cell_angstrom": [10.5, 10.5, 31.0], "elements": "O O O O O O Si O O O O O Si Si O O Si O O Si O O Si Si O O O Si O Si Si O O O O O Si O O O Si O O Si Si Si O Si Si Si Si Si O O Si Si O O O O O Si O O Si O O O O O O O Hf O Hf Hf O Hf Hf Hf O Hf O O O O O O O Hf Hf O Hf Hf O O O O Hf O O O Hf O O O O Hf O O O O O Hf O O O Hf Hf Hf O Hf O O O Hf Hf O O O O O O O O O O Hf Hf O O O Hf O O O O O O O Gd O O O O Mo O Mo O O Mo O O O O O Mo Gd O Mo O O Mo", "tags": "11011101000011110100001111110101011001101010001011111001111110011000000121112121222212212121211121221121211211122111211112222122112212222121112211111111111111111111111111111", "positions_angstrom": [[9.396, 2.864, 11.676], [3.258, 0.065, 13.591], [5.738, 10.232, 6.579], [3.605, 0.888, 16.079], [1.586, 3.523, 11.664], [4.188, 0.761, 11.193], [6.43, 6.566, 7.808], [10.229, 7.144, 12.202], [1.25, 0.537, 7.692], [0.655, 1.933, 5.572], [3.642, 8.702, 7.018], [6.142, 5.999, 9.329], [5.45, 3.558, 12.862], [4.687, 6.138, 10.066], [10.068, 1.313, 9.364], [5.863, 10.373, 13.309], [0.728, 7.141, 8.208], [2.35, 2.014, 9.591], [9.621, 7.134, 5.662], [8.644, 1.46, 8.547], [10.139, 5.967, 7.966], [3.02, 0.403, 5.899], [2.785, 4.616, 11.574], [7.064, 10.079, 12.278], [6.88, 7.086, 13.308], [8.363, 9.215, 12.777], [0.983, 7.227, 9.833], [0.396, 2.538, 12.334], [0.461, 9.756, 5.467], [3.056, 10.146, 15.149], [0.999, 1.764, 8.729], [3.622, 4.907, 10.158], [2.16, 6.698, 7.556], [2.154, 6.069, 11.948], [6.663, 3.399, 11.753], [4.944, 6.432, 7.093], [1.363, 0.512, 6.076], [7.574, 0.937, 11.612], [6.249, 9.022, 11.311], [7.773, 0.113, 8.321], [3.256, 0.666, 9.845], [8.379, 9.39, 6.15], [6.19, 4.357, 14.104], [7.14, 9.61, 7.207], [4.124, 10.233, 6.957], [3.674, 7.267, 7.728], [4.907, 2.143, 13.361], [10.28, 2.947, 6.557], [1.192, 7.257, 11.466], [6.573, 7.477, 11.699], [0.982, 10.001, 11.282], [7.9, 2.466, 11.171], [0.33, 2.795, 13.895], [0.056, 8.493, 7.613], [9.87, 8.713, 6.16], [4.523, 0.68, 12.818], [10.012, 9.384, 10.842], [1.676, 8.717, 12.042], [4.066, 4.325, 12.529], [7.468, 9.287, 16.484], [0.765, 2.146, 16.846], [9.252, 5.818, 6.61], [8.962, 2.128, 7.095], [5.241, 6.598, 11.511], [9.178, 8.263, 11.695], [9.746, 4.379, 5.966], [3.961, 7.389, 9.323], [6.796, 8.162, 7.871], [7.65, 5.815, 7.015], [4.055, 0.388, 8.45], [0.745, 3.134, 7.872], [2.05, 10.103, 10.056], [6.015, 6.163, 23.86], [1.098, 4.109, 20.405], [7.386, 2.745, 18.028], [9.537, 5.147, 20.09], [6.014, 2.279, 25.333], [7.637, 7.861, 21.286], [4.264, 3.575, 24.963], [2.315, -0.1, 20.196], [2.515, 2.28, 25.336], [7.766, 8.826, 24.961], [11.265, -0.204, 23.575], [7.764, 2.326, 23.379], [6.011, 8.912, 21.309], [6.017, 7.531, 25.331], [6.014, 9.972, 25.385], [5.97, 1.947, 16.793], [4.262, 2.324, 23.378], [2.538, 5.43, 20.046], [4.265, 8.826, 24.961], [9.345, 8.967, 21.438], [7.762, 3.575, 24.963], [11.094, 2.454, 21.33], [2.201, -0.09, 18.012], [7.771, 4.025, 19.562], [4.265, -0.202, 23.571], [3.664, 1.275, 19.444], [9.512, 6.162, 23.861], [11.268, 7.576, 23.375], [2.46, 6.471, 21.72], [9.438, 1.106, 21.71], [11.265, 8.823, 24.962], [5.706, 2.261, 19.203], [4.266, 5.048, 23.574], [3.636, 8.771, 15.65], [6.104, 1.184, 21.732], [2.514, 6.162, 23.859], [11.143, 1.235, 19.781], [9.384, 3.628, 21.42], [5.988, 7.477, 17.905], [9.515, 7.53, 25.332], [9.514, 9.972, 25.39], [7.692, 2.435, 21.204], [0.743, 5.933, 15.879], [3.71, 9.06, 19.677], [11.265, 2.323, 23.381], [9.508, -0.085, 19.934], [11.171, 7.89, 21.326], [4.55, 2.288, 21.046], [9.854, -0.148, 17.69], [6.016, 0.912, 23.86], [4.266, 7.575, 23.376], [2.514, 4.721, 25.386], [6.014, 4.722, 25.388], [5.987, 5.19, 20.111], [2.514, 0.912, 23.863], [9.516, 2.281, 25.336], [6.12, 3.711, 21.455], [10.241, 4.919, 18.096], [9.511, 4.721, 25.389], [7.763, 5.048, 23.573], [2.402, 9.054, 21.754], [7.768, 7.576, 23.375], [2.514, 7.53, 25.33], [7.767, -0.2, 23.573], [2.515, 9.971, 25.388], [4.28, 7.991, 21.297], [11.264, 3.576, 24.965], [2.741, 5.708, 17.94], [9.611, 6.398, 21.72], [3.968, 4.091, 20.272], [9.516, 0.913, 23.864], [11.262, 5.048, 23.575], [1.546, 7.956, 17.543], [4.124, 5.085, 15.575], [3.419, 3.007, 17.386], [2.521, 1.43, 21.686], [5.715, 4.69, 17.966], [9.347, 7.433, 17.376], [10.273, 3.832, 15.712], [8.258, 1.475, 19.383], [7.956, 9.065, 19.256], [7.795, 6.447, 19.794], [8.957, 5.2, 14.166], [10.944, 6.591, 17.467], [8.379, 3.314, 16.485], [7.353, 5.738, 14.452], [1.363, -0.304, 15.374], [5.144, 10.104, 17.825], [0.863, 0.416, 16.992], [7.813, 2.465, 9.54], [7.312, 6.4, 16.028], [4.356, 6.577, 19.794], [8.035, 7.313, 10.981], [6.033, 6.403, 21.748], [4.062, 4.612, 17.206], [3.825, 8.139, 17.725], [0.793, 0.96, 11.972], [4.598, 1.222, 17.708], [11.216, 6.583, 19.66], [11.178, 9.242, 19.835], [7.591, 8.151, 17.711]]}, "run_times": ["melt and quench of 2 cells with the learned potential PET-MAD, 64 runs (173 atoms): 2,677 to 6,083 s each on 4 vCPUs (AMD EPYC, Intel Xeon).", "r²SCAN relaxation in VASP, 128 runs (173 atoms): 1,698 to 10,120 s each on 16 vCPUs (AMD EPYC, Intel Xeon).", "HSE06 single point in VASP, 4 runs (173 atoms): 1,449 to 2,208 s each on 16 vCPUs (AMD EPYC, Intel Xeon)."]}